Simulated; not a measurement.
{"formula": "PrZr2F11", "space_group": "Ibam", "property": "refractive index and optical absorption", "method": {"name": "r²SCAN by independent particles, moved to HSE06's gap, without excitons, local fields, phonons or spin–orbit coupling", "program": "our DFT code"}, "notes": ["The 4f electrons of Pr are held in the core, so every transition from or to them is missing, and the real crystal can absorb light below these onsets.", "The onsets rest on HSE06's gap, which is too narrow in such halides, and leave out excitons, which lower a real edge and so take back part of that error. In our tests on five, that gap lay from 1.5 eV under the measured edge of absorption to 0.3 above it.", "Coordinates of k are in the reciprocal axes of the conventional cell.", "The remaining notes are on the crystal's structure and ground state.", "Pr is calculated as trivalent, with its 4f electrons held in the core, so their moment and levels are left out. Its PAW file is pslibrary's, regenerated with an added f projector that was set by agreement with VASP.", "Pr's filled 4f level can really lie above the anions' bands, and narrow the gap greatly.", "The gap in r²SCAN is usually too narrow, unless a real 4f level lies inside it."], "values": {"refractive_index_at_long_wavelengths": 1.5, "electronic_permittivity": 2.24, "refractive_index_at_589_nm": 1.51, "refractive_index_at_589_nm_by_polarisation": {"along a": 1.51, "along b": 1.51, "along c": 1.5}, "birefringence_at_long_wavelengths": 0.014, "birefringence_at_589_nm": 0.015, "abbe_number": 79, "onset_of_direct_absorption_at_1_per_μm_eV": 8.63, "onset_above_band_gap_eV": 0.32, "onset_of_direct_absorption_at_10_per_μm_eV": 8.97, "direct_absorption_at_589_nm_per_μm": 0, "efficiency_of_an_ideal_solar_cell_0.5_μm_thick_by_direct_absorption_percent": 0.0}, "structure": {"cell": {"a": 7.801, "b": 10.098, "c": 11.017}, "sites": [["Pr", "4a", 0, 0, 0.25], ["Zr", "8j", 0.1329, 0.3193, 0], ["F", "4d", 0.5, 0, 0], ["F", "8j", 0.13, 0.7193, 0], ["F", "16k", 0.1028, 0.1858, 0.1365], ["F", "16k", 0.2353, 0.0766, 0.3714]], "relaxed_in": "r²SCAN", "starting_structure": "a measured one from the Crystallography Open Database"}, "ground_state": {"method": "r²SCAN", "program": "our DFT code", "energy_above_hull_meV_per_atom": 10, "magnetic_order_without_4f_moments": "none"}, "notes_on_the_results": {"notes": ["Every transition is moved up by 1.57 eV, which makes the least direct gap 8.33 eV, as in HSE06. The band gap in HSE06 is 8.31 eV, and without phonons nothing is absorbed between the two.", "The transition across r²SCAN's least direct gap, at the zone-boundary point k = (0, 0, 1), is forbidden or nearly so: its Kane energy 2|p|²/m is under 0.01 eV. The first transition at that point whose mean Kane energy is 1 eV or more lies 1.08 eV higher.", "Some polarisation reaches 1 per μm at 8.60 eV, and at 8.71 eV all of them do, a spread of 0.11 eV. By axis, it is first reached at 8.71 eV along a, 8.70 eV along b and 8.60 eV along c.", "Up to 15 eV, the mean ε₂, smoothed, has peaks of 2.2 at 9.7 eV and 3.9 at 12.5 eV."], "on_the_method": {"known_error": "We have no test with 4f electrons held in the core, and in our tests on 54 other crystals with direct gaps over 1.2 eV, it missed the refractive index measured below the gap by 3% on average."}}, "run_times": {"this_property": ["Our DFT code, HSE06 single point with band energies (28 atoms, 16 k-points, bands at 4 k-points): 2.6 min on 16 vCPUs (AMD EPYC).", "Our DFT code, r²SCAN single point with independent-particle optics, 2 runs (28 atoms, 45 k-points): 45 s (1 k-point for the optics, 96 empty bands) and 11 min (133 empty bands) on 4 vCPUs (AMD EPYC).", "Together these used 91 vCPU-minutes."]}}